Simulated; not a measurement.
{"formula": "Ca3Ru2O7", "space_group": "Cmc2_1", "property": "surface energy and work function", "of": {"face": "(1 0 0)", "termination": "O, with Ca at 0.20 Å beneath it as cut"}, "method": {"name": "r²SCAN on a slab", "program": "dft", "known_error": "In our r²SCAN tests on four faces of Fe and Ni, work functions were 0.25 to 1.0 eV too low, and Fe's mean surface energy matched measurement; other magnets' are untested."}, "notes": ["The slab was started in the crystal's magnetic order, and no other was tried at the face.", "The surface stress is rough: in our test on one face of a metal, it went from 0.8 to 1.9 N/m with the mesh and the thickness.", "The moments are sizes, for each element's outermost atoms, however deep those lie. Each is within a sphere whose radius is about 0.4 of its atom's shortest bond, so a change in that bond at the face changes the value by that alone.", "The cut breaks 13.4 Ca–O (2.28 Å) bonds per nm², for the two new faces together.", "The slab is bare and stoichiometric. A learned potential (PET-OMat) chose its cut and starting positions, from which r²SCAN relaxed it. A reconstruction may have been missed, and no other thickness was tried.", "The remaining notes are on the crystal's structure and ground state.", "Without a U, r²SCAN can turn an insulating oxide or halide with moments into a metal.", "r²SCAN can give a metal moments that are too large, or that the real one lacks, and can choose the wrong order."], "caution": "The crystal's structure or ground state is in some doubt; see the notes after the results.", "values": {"surface_energy_J_per_m2": 0.88, "work_function_eV": 2.59, "tensile_surface_stress_averaged_over_directions_N_per_m": 0.8, "outer_atoms_move_out_from_slab_middle_A": {"O": -0.01}, "moment_within_spheres_of_topmost_atoms_μB": {"Ru": 1.12}, "their_moment_within_spheres_in_the_crystal_μB": {"Ru": 1.13}}, "structure": {"cell": {"a": 19.456, "b": 5.373, "c": 5.548}, "sites": [["Ca", "4a", 0, 0.2339, 0], ["Ca", "8b", 0.1883, 0.2431, 0.1151], ["Ru", "8b", 0.0988, 0.2525, 0.5595], ["O", "4a", 0, 0.3379, 0.5803], ["O", "8b", 0.0806, 0.052, 0.26], ["O", "8b", 0.1169, 0.4503, 0.8541], ["O", "8b", 0.1986, 0.1795, 0.5381]], "relaxed_in": "r²SCAN", "starting_structure": "a calculated one from the Materials Project", "slab": {"atoms": 48, "thickness_A": 19.5, "surface_cell": {"a": 5.37, "b": 5.55, "gamma": 90.0}}}, "ground_state": {"method": "r²SCAN", "program": "dft", "energy_above_hull_meV_per_atom": 7, "magnetic_order": "ferromagnetic", "kind_of_order_is_decided_in_this_method": false}, "notes_on_the_results": {"notes": ["The remaining notes are on the crystal's structure and ground state.", "Learned potentials relaxed some other structures of this formula and put them higher, and DFT didn't calculate them, so one may still be lower.", "The magnetic order is undecided, since the lowest states are too close to rank with confidence.", "The ground state leaves out spin–orbit coupling, which is strong on Ru, and can change or remove the moments, and with them the order and any gap."]}, "run_times": {"this_property": ["The learned potential PET-OMat, first guess at the structure, which DFT may not use (24 atoms): 11 s on 4 vCPUs (Intel Xeon).", "The learned potential PET-OMat, screening and relaxations of candidate slabs, 4 runs: from 1.9 min (at most 161 atoms, 1 face) to 4.3 min (at most 96 atoms, 12 faces) on 16 vCPUs, summing to 11 min.", "r²SCAN relaxation in a fixed cell, 3 runs (48 atoms, spin-polarised, cell with vacuum): from 8.9 min (49 k-points, 4 steps) to 19 min (28 k-points, 9 steps) on 16 vCPUs (AMD EPYC), summing to 42 min.", "r²SCAN single point, 6 runs (spin-polarised): from 4.2 min (24 atoms, 770 k-points) to 13 min (48 atoms, 66 k-points, cell with vacuum) on 16 vCPUs, summing to 50 min.", "Together these used 28 vCPU-hours.", "These runs were for 3 cuts of its faces together."]}}